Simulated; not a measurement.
{"formula": "K2CaSnTe4", "space_group": "I-42m", "property": "relaxed structure and formation energy", "method": {"name": "r²SCAN+rVV10", "program": "dft", "known_error": "On compounds with a large volume per atom in our tests, it missed measured formation enthalpies by 0.06 eV per atom and volumes by 1.7% on average. Its competing phases and elements may have used any of our builds. Put on one zero, their energies agreed within 0.13 meV per atom in nine of ten, but about one magnetic run in fifty ended in another state."}, "notes": ["A learned potential took the relaxation's first steps, and DFT finished it. No distortion of lower symmetry was looked for, except any that an order of spins or orbitals brings, so the crystal may be unstable against one.", "The values with spin–orbit coupling rest on a further run, with no atom moved. All the others leave it out.", "The hull is built from a list of measured and predicted phases of these elements, in the same method. Most of those were relaxed by a learned potential and then loosely by DFT, which in a few left the potential's cell as it was.", "The formation energy is relative to bcc K, fcc Ca, grey Sn and trigonal Te.", "Our list of phases has no other structure of this formula, so none was compared.", "The gap in r²SCAN+rVV10 is typically 20 to 30% too narrow, by our tests."], "values": {"formation_energy_eV_per_atom": -1.08, "energy_above_hull_meV_per_atom": 31, "cohesive_energy_eV_per_atom": 3.27, "band_gap_eV": 1.32, "gap_is_direct": true, "least_direct_gap_eV": 1.32, "density_g_per_cm3": 4.42, "volume_Å3_per_atom": 35.07, "magnetic_order": "none", "formation_energy_with_spin_orbit_eV_per_atom": -1.075, "band_gap_with_spin_orbit_eV": 1.26, "least_direct_gap_with_spin_orbit_eV": 1.26, "dimensions_of_bonding": 3, "is_polar": false, "nearest_neighbours_Å": {"Sn–Te": 2.78, "Ca–Te": 3.1, "K–Te": 3.54}, "neighbours": {"K": "8 Te (4 at 3.54 and 4 at 3.80 Å)", "Ca": "4 Te at 3.10 Å [CaTe₄ tetrahedron, angles 91 to 119°]", "Sn": "4 Te at 2.78 Å [SnTe₄ tetrahedron]", "Te": "1 Sn at 2.78 Å, 1 Ca at 3.10 Å and 4 K (2 at 3.54 and 2 at 3.80 Å)"}, "shortest_distances_of_other_pairs_Å": {"K–K": 3.85, "Ca–Sn": 3.85}, "lowest_mixture_of_other_formulas": [{"formula": "K2SnTe3", "space_group": "Cmce", "share_of_atoms": 0.75, "formation_energy_eV_per_atom": -0.839, "structure_is_from": "the Materials Project"}, {"formula": "CaTe", "space_group": "Fm-3m", "share_of_atoms": 0.25, "formation_energy_eV_per_atom": -1.927, "structure_is_from": "the Materials Project"}], "energy_above_that_mixture_meV_per_atom": 31}, "structure": {"cell": {"a": 8.534, "c": 7.705}, "sites": [["K", "4c", 0, 0.5, 0], ["Ca", "2a", 0, 0, 0], ["Sn", "2b", 0, 0, 0.5], ["Te", "8i", 0.1835, 0.1835, 0.2822]], "relaxed_in": "r²SCAN+rVV10", "before_relaxation": {"source": "a calculated one, made by putting other elements into a structure from the Materials Project or the Crystallography Open Database and relaxing it with the learned potential PET-OMat", "space_group": "I-42m", "cell": {"a": 8.743, "c": 7.81}, "sites": [["K", "4c", 0, 0.5, 0], ["Ca", "2a", 0, 0, 0], ["Sn", "2b", 0, 0, 0.5], ["Te", "8i", 0.1802, 0.1802, 0.281]]}}, "notes_on_the_results": {"notes": ["Through its 4 Te, Ca shares edges with 2 Sn. Through its 4 Te, Sn shares edges with 2 Ca. That count leaves out K.", "No moments survive from a start with parallel spins.", "The band gap is direct, at the zone-boundary point k = (1, 0, 0). Here k is in the reciprocal axes of the conventional cell."]}, "run_times": {"relaxation_and_ground_state": ["The learned potential PET-MAD, first guess at the structure, which DFT may not use (8 atoms): 10 s on 4 vCPUs (AMD EPYC).", "r²SCAN+rVV10 single point, 2 runs (8 atoms): 7 s (3×3×3 k-mesh) and 16 s (32 k-points, spin-polarised) on 4 vCPUs (Intel Xeon).", "r²SCAN+rVV10 relaxation, 2 runs (8 atoms): 23 s (144 k-points, 2 steps) and 40 s (32 k-points, 7 steps) on 4 vCPUs (Intel Xeon).", "r²SCAN+rVV10 single point with band energies, 2 runs (8 atoms, 32 k-points): 13 s (bands at 36 k-points) and 25 s (bands at 17 k-points) on 4 vCPUs.", "r²SCAN+rVV10+SOC single point with band energies (8 atoms, 3×3×3 k-mesh, bands at 8 k-points): 45 s on 4 vCPUs (AMD EPYC 7R43).", "Together these used 12 vCPU-minutes."]}}